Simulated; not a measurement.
{"formula": "GaN", "space_group": "P6_3mc", "property": "a dopant's or impurity's charge states, levels and formation energy", "of": {"defect": "Na on Ga's site"}, "series": ["Guests on Ga's site in GaN (P6_3mc)", "Na on Ga's site in different crystals"], "results": {"r²SCAN": {"method": {"name": "r²SCAN supercell at one k-point, searched from several starting structures in PBEsol, corrected for its size, and set against HSE06's band edges, with the energies of the states that are stable or nearly so from a larger supercell of 140 atoms", "program": "VASP 6.6.1 for the supercells and the alignment of the band edges, and our DFT code for the host's permittivities, gap in HSE06 and competing phases, with our own scripts for the search, the relaxations and the size correction", "known_error": "As it's run here, against 16 measured levels of s and p elements on a site (12 in Si or Ge), this method was 0.09 eV off on average, or 7% of the gap (34% at worst), where guessing mid-gap is 31% off. That passed our mark. It gave no value for 2 more. The tests of the method as it's run here weren't blind: the calculation, and our rules for which values count, were refined after results on those cases had been seen, though nothing was fitted to them. Localised holes have come out as much as 0.8 eV too deep, which for Zn in Ga₂O₃ was 108% of the measured depth. Formation energies were checked only for 8 interstitial 3d metals in Si, and were 0.43 eV (16%) from measured ones on average, and mostly too low.", "formation_energies": "They are VASP's, all raised by 0.01 eV, which is our DFT code's difference from it on single points at a charge of −2, each with its own elements. That is because VASP's PAW files here are lighter."}, "values": {"host_band_gap_in_HSE06_eV": 3.21, "stable_charges": [1, 0, -1, -2], "further_charges_may_be_stable": true, "transition_levels": [{"charges": "+1/0", "above_valence_band_eV": null, "below_conduction_band_eV": null}, {"charges": "0/-1", "above_valence_band_eV": null, "below_conduction_band_eV": null}, {"charges": "-1/-2", "rests_on": "the carrier's orbital in the distorted cell without it, which avoids self-interaction", "above_valence_band_eV": 1.47, "below_conduction_band_eV": 1.75, "kind": "hole localised at the defect"}], "formation_energy_with_fermi_level_at_valence_band_top_eV": {"+1": null, "0": null, "-1": 6.03, "-2": 7.49}, "formation_energy_with_fermi_level_in_mid_gap_eV": 4.28, "growth_for_these_energies": {"favours_the_defect": "most", "chemical_potentials_from_elements_at_0_K_eV": {"Na": -0.15, "Ga": -0.27}, "in_equilibrium_with": ["N₂ gas at 1000 K and 1 bar", "solid Na₇Ga₁₃"]}, "unpaired_electrons": {"+1": 3, "0": 2, "-1": 1, "-2": 0}}, "bader_charges": {"method": "Bader's partition of r²SCAN's density in our DFT code, on VASP's structures and spins, in units of e. They are usually much smaller than formal charges.", "by_the_cell's_charge": {"+1": {"guest": 0.83, "atom_that_it_replaces": 1.67, "nearest_neighbours": [{"element": "N", "count": 4, "mean_charge": -1.42, "in_the_perfect_crystal": -1.67}]}, "0": {"guest": 0.82, "atom_that_it_replaces": 1.67, "nearest_neighbours": [{"element": "N", "count": 4, "mean_charge": -1.53, "in_the_perfect_crystal": -1.67}]}, "−2": {"guest": 0.81, "atom_that_it_replaces": 1.67, "nearest_neighbours": [{"element": "N", "count": 4, "mean_charge": -1.72, "in_the_perfect_crystal": -1.67}]}}}, "second_code": {"method": "Our DFT code repeated the stable states in r²SCAN as single points on VASP's structures and spins, with its own PAW files and its own energies of the elements. It then searched each for a lower electronic state, with the spin free and the atoms held. The structures, the band edges, any change in a larger supercell and any hydrogen-like estimate are taken from the first calculation, so those aren't checked. For a localised carrier only the closed shell at its structure was repeated, since its energy is taken from that.", "levels_above_valence_band": {"(−1/−2)": {"VASP_eV": 1.47, "dft_eV": 1.45, "difference_as_percent_of_the_gap": -0.4}}, "formation_energy_from_the_elements_in_mid_gap": {"VASP_eV": 4.38, "dft_eV": 4.39, "difference_as_percent": 0.2}, "search_by_charge": {"+1": "It found no state more than 0.05 eV lower.", "0": "It found no state more than 0.05 eV lower.", "−2": "It found no state more than 0.05 eV lower."}}}, "HSE06": {"method": {"name": "HSE06 supercell at one k-point, with the atoms relaxed from where r²SCAN left them after a search in PBEsol, and corrected for its size, with r²SCAN's changes of energy in a larger supercell of 140 atoms", "program": "Our DFT code, after the semilocal runs in VASP 6.6.1, with our own scripts for the search, the relaxations and the size correction", "known_error": "As it's run here, against 18 measured levels of s and p elements on a site (13 in Si or Ge), this method was 0.08 eV off on average, or 9% of the gap (36% at worst), and mostly too high, where guessing mid-gap is 32% off. That passed our mark. The tests of the method as it's run here weren't blind: the calculation, and our rules for which values count, were refined after results on those cases had been seen, though nothing was fitted to them. It usually binds a localised hole less deeply than the study in r²SCAN does."}, "values": {"host_band_gap_eV": 3.21, "stable_charges": [1, 0, -1, -2], "transition_levels": [{"charges": "+1/0", "above_valence_band_eV": 0.56, "below_conduction_band_eV": 2.65}, {"charges": "0/-1", "above_valence_band_eV": 0.84, "below_conduction_band_eV": 2.37}, {"charges": "-1/-2", "above_valence_band_eV": 1.17, "below_conduction_band_eV": 2.05}], "capture_of_a_carrier": {"charge_before": -1, "captures": "electron", "zero_phonon_line_eV": 2.05, "relaxation_energy_eV": 0.55, "mean_phonon_energy_meV": 58, "huang_rhys_factor": 9.5, "classical_barrier_to_nonradiative_capture_eV": 1.01, "emission_peak_if_radiative_eV": 1.49, "emission_width_at_300_K_eV": 0.47}}}, "DD-RSH-CAM": {"method": {"name": "DD-RSH-CAM supercell at one k-point, with the atoms relaxed from where r²SCAN left them after a search in PBEsol, and corrected for its size, with r²SCAN's changes of energy in a larger supercell of 140 atoms", "program": "Our DFT code, after the semilocal runs in VASP 6.6.1, with our own scripts for the search, the relaxations and the size correction", "known_error": "As it's run here, against 16 measured levels of s and p elements on a site (13 in Si or Ge), this method was 0.10 eV off on average, or 10% of the gap (42% at worst), and mostly too high, where guessing mid-gap is 31% off. That passed our mark. It gave no value for 2 more. The tests of the method as it's run here weren't blind: the calculation, and our rules for which values count, were refined after results on those cases had been seen, though nothing was fitted to them. Localised holes have come out over 1 eV too deep, which for Li in MgO is over 150% of the measured depth."}, "values": {"host_band_gap_eV": 3.63, "stable_charges": [1, 0, -1, -2], "transition_levels": [{"charges": "+1/0", "above_valence_band_eV": 1.02, "below_conduction_band_eV": 2.62}, {"charges": "0/-1", "above_valence_band_eV": 1.31, "below_conduction_band_eV": 2.33}, {"charges": "-1/-2", "above_valence_band_eV": 1.64, "below_conduction_band_eV": 2.0}], "capture_of_a_carrier": {"charge_before": -1, "captures": "electron", "zero_phonon_line_eV": 2.0, "relaxation_energy_eV": 0.69, "mean_phonon_energy_meV": 57, "huang_rhys_factor": 12.1, "classical_barrier_to_nonradiative_capture_eV": 0.61, "emission_peak_if_radiative_eV": 1.3, "emission_width_at_300_K_eV": 0.52}}}}, "formation_energy_from_the_elements_in_mid_gap": {"about": "The guest comes from its element at 0 K, and any atom that it replaces returns to its own, so no compound limits their chemical potentials. The Fermi level is in the middle of HSE06's gap, and each method has its own lowest charge there. The elements have r²SCAN's structures and magnetic orders in each method, but for weak moments and moves worth under 0.05 eV, and any change that r²SCAN found in a larger supercell is added in each. Unless it's noted otherwise, the r²SCAN and rev-vdW-DF2 values are VASP's, shifted by our DFT code's difference from it on single points in r²SCAN. The HSE06 value comes from the same code and supercells as its levels, with no dispersion forces. The rev-vdW-DF2 value comes from single points in VASP on r²SCAN's structures and spins, at each charge within 0.5 eV of the lowest in r²SCAN. HSE06's and rev-vdW-DF2's formation energies haven't been checked against measurements.", "r²SCAN": {"program": "VASP, shifted towards our DFT code", "charge": -2, "energy_eV": 4.39}, "HSE06": {"program": "our DFT code", "charge": -2, "energy_eV": 4.62, "by_charge_with_fermi_level_at_valence_band_top_eV": {"+1": 5.26, "0": 5.82, "−1": 6.66, "−2": 7.83}}, "rev-vdW-DF2": {"program": "VASP, shifted towards our DFT code", "charge": -2, "energy_eV": 4.28}, "agreement": {"on_the_sign": "they agree", "spread_eV": 0.34, "spread_as_percent_of_the_mean_size": 8}}, "explaining_quantities": {"about": "These are for the first supercell, and the charges that came out stable, except those whose energy is only an estimate. Each functional relaxes from the last one's structure, and stops once it's predicted to gain under 8 meV more (16 in r²SCAN, after its first step), so distances may be a few hundredths of an Å off its own minimum, or still the last one's. One k-point can split bonds that should be equal, by as much as 6% for a soft centre in a narrow gap, and so a splitting of that size doesn't show a real distortion. A guest's move off its site may be false too. Orbitals are Kohn–Sham ones at the supercell's one k-point, which misses the band edges, and count from that functional's own valence-band top with no correction for the cell's charge, so they aren't transition levels. The nearest atoms needn't all be bonded.", "host_band_edges_on_r²SCAN's_structure_with_the_mean_potentials_aligned": {"r²SCAN": {"valence_band_top_eV": 0.0, "conduction_band_bottom_eV": 2.33}, "HSE06": {"valence_band_top_eV": -0.56, "conduction_band_bottom_eV": 2.65}}, "host_static_permittivity_in_r²SCAN_principal_values": [9.6, 9.6, 10.6], "r²SCAN": {"moments_and_shares": "within VASP's atomic spheres", "nearest_atoms_of_the_replaced_atom_Å": {"N": [1.95, 1.95, 1.95, 1.95]}, "by_charge": {"+1": {"is_settled": false, "nearest_atoms_Å": {"N": [2.2, 2.2, 2.21, 2.24]}, "guest_off_its_site_Å": 0.02, "largest_move_of_a_host_atom_Å": 0.28, "the_cell's_moment_μB": 3, "moment_on_the_guest_μB": 0.02, "highest_filled_orbital": {"eV": -0.21, "percent_on_the_guest": 0}, "lowest_empty_orbital": {"eV": 0.25, "percent_on_the_guest": 3}}, "0": {"is_settled": false, "nearest_atoms_Å": {"N": [2.19, 2.2, 2.2, 2.2]}, "guest_off_its_site_Å": 0.05, "largest_move_of_a_host_atom_Å": 0.27, "the_cell's_moment_μB": 2, "moment_on_the_guest_μB": 0.01, "highest_filled_orbital": {"eV": 0.1, "percent_on_the_guest": 2}, "lowest_empty_orbital": {"eV": 0.42, "percent_on_the_guest": 2}}, "-1": {"nearest_atoms_Å": {"N": [2.17, 2.18, 2.19, 2.2]}, "guest_off_its_site_Å": 0.05, "largest_move_of_a_host_atom_Å": 0.3, "percent_of_the_trapped_carrier_on_the_guest": 2}, "-2": {"nearest_atoms_Å": {"N": [2.16, 2.16, 2.16, 2.19]}, "guest_off_its_site_Å": 0.01, "largest_move_of_a_host_atom_Å": 0.24, "the_cell's_moment_μB": 0, "highest_filled_orbital": {"percent_on_the_guest": 2}, "lowest_empty_orbital": {"eV": 3.51, "percent_on_the_guest": 0}}}}, "HSE06": {"moments_and_shares": "Hirshfeld's and Voronoi's, in our DFT code", "nearest_atoms_of_the_replaced_atom_Å": {"N": [1.95, 1.95, 1.95, 1.95]}, "by_charge": {"+1": {"nearest_atoms_Å": {"N": [2.2, 2.21, 2.21, 2.26]}, "guest_off_its_site_Å": 0.02, "largest_move_of_a_host_atom_Å": 0.3, "the_cell's_moment_μB": 3, "moment_on_the_guest_μB": 0.08, "highest_filled_orbital": {"eV": -0.2, "percent_on_the_guest": 6}, "lowest_empty_orbital": {"eV": 1.12, "percent_on_the_guest": 5}}, "0": {"nearest_atoms_Å": {"N": [2.2, 2.21, 2.21, 2.22]}, "guest_off_its_site_Å": 0.06, "largest_move_of_a_host_atom_Å": 0.29, "the_cell's_moment_μB": 2, "moment_on_the_guest_μB": 0.05, "highest_filled_orbital": {"eV": 0.2, "percent_on_the_guest": 4}, "lowest_empty_orbital": {"eV": 1.24, "percent_on_the_guest": 5}}, "-1": {"nearest_atoms_Å": {"N": [2.18, 2.18, 2.2, 2.22]}, "guest_off_its_site_Å": 0.03, "largest_move_of_a_host_atom_Å": 0.3, "the_cell's_moment_μB": 1, "moment_on_the_guest_μB": 0.02, "highest_filled_orbital": {"eV": 0.41, "percent_on_the_guest": 4}, "lowest_empty_orbital": {"eV": 1.51, "percent_on_the_guest": 4}}, "-2": {"nearest_atoms_Å": {"N": [2.16, 2.17, 2.17, 2.2]}, "guest_off_its_site_Å": 0.0, "largest_move_of_a_host_atom_Å": 0.25, "the_cell's_moment_μB": 0, "highest_filled_orbital": {"eV": 0.61, "percent_on_the_guest": 3}, "lowest_empty_orbital": {"eV": 4.4, "percent_on_the_guest": 0}}}}, "DD-RSH-CAM": {"moments_and_shares": "Hirshfeld's and Voronoi's, in our DFT code", "nearest_atoms_of_the_replaced_atom_Å": {"N": [1.94, 1.95, 1.95, 1.95]}, "by_charge": {"+1": {"nearest_atoms_Å": {"N": [2.2, 2.21, 2.21, 2.26]}, "guest_off_its_site_Å": 0.03, "largest_move_of_a_host_atom_Å": 0.3, "the_cell's_moment_μB": 3, "moment_on_the_guest_μB": 0.07, "highest_filled_orbital": {"eV": 0.07, "percent_on_the_guest": 10}, "lowest_empty_orbital": {"eV": 2.01, "percent_on_the_guest": 6}}, "0": {"nearest_atoms_Å": {"N": [2.18, 2.19, 2.23, 2.23]}, "guest_off_its_site_Å": 0.06, "largest_move_of_a_host_atom_Å": 0.32, "the_cell's_moment_μB": 2, "moment_on_the_guest_μB": 0.06, "highest_filled_orbital": {"eV": 0.21, "percent_on_the_guest": 4}, "lowest_empty_orbital": {"eV": 2.26, "percent_on_the_guest": 6}}, "-1": {"nearest_atoms_Å": {"N": [2.17, 2.17, 2.19, 2.23]}, "guest_off_its_site_Å": 0.04, "largest_move_of_a_host_atom_Å": 0.32, "the_cell's_moment_μB": 1, "moment_on_the_guest_μB": 0.03, "highest_filled_orbital": {"eV": 0.41, "percent_on_the_guest": 4}, "lowest_empty_orbital": {"eV": 2.53, "percent_on_the_guest": 5}}, "-2": {"nearest_atoms_Å": {"N": [2.16, 2.17, 2.17, 2.2]}, "guest_off_its_site_Å": 0.01, "largest_move_of_a_host_atom_Å": 0.25, "the_cell's_moment_μB": 0, "highest_filled_orbital": {"eV": 0.61, "percent_on_the_guest": 3}, "lowest_empty_orbital": {"eV": 4.93, "percent_on_the_guest": 0}}}}}, "structure": {"host": {"relaxed_in": "r²SCAN", "relaxed_by": "our DFT code", "cell": {"a": 3.184, "c": 5.184}, "sites": [["Ga", "2b", "1/3", "2/3", 0], ["N", "2b", "1/3", "2/3", 0.3768]], "starting_structure": "a calculated one from the Materials Project"}, "defect_in_r²SCAN": {"supercell_vectors_Å": [[9.552, 0.0, 0.0], [4.776, 8.272, 0.0], [0.0, 0.0, 10.369]], "the_16_nearest_atoms_from_the_guest_by_charge_Å": {"+1, not settled": [["N", -1.81, -1.04, -0.7], ["N", -0.01, 2.09, -0.71], ["N", 1.8, -1.06, -0.71], ["N", -0.02, -0.02, 2.24], ["N", -0.02, -0.01, -3.17], ["Ga", 1.61, 2.77, 0.03], ["Ga", 3.21, 0.02, 0.04], ["Ga", -0.02, 1.85, -2.62], ["Ga", 1.59, -0.95, -2.63], ["Ga", -1.64, 2.77, 0.03], ["Ga", -1.64, -0.95, -2.61], ["Ga", -3.23, 0.01, 0.03], ["Ga", -1.61, -2.8, 0.03], ["Ga", 1.58, -2.81, 0.03], ["Ga", 1.62, -0.96, 2.64], ["Ga", -0.02, 1.87, 2.64]], "0, not settled": [["N", 1.81, -1.04, -0.68], ["N", 0.0, 2.09, -0.68], ["N", -1.81, -1.04, -0.68], ["N", 0.0, 0.01, 2.2], ["N", 0.0, -0.01, -3.17], ["Ga", 0.0, 1.86, -2.58], ["Ga", 1.62, -0.93, -2.58], ["Ga", -1.62, -0.93, -2.59], ["Ga", 3.2, 0.02, 0.06], ["Ga", 1.6, -2.77, 0.06], ["Ga", -3.2, 0.02, 0.07], ["Ga", -1.59, -2.78, 0.06], ["Ga", 1.61, 2.77, 0.07], ["Ga", -1.6, 2.78, 0.06], ["Ga", 1.59, -0.91, 2.66], ["Ga", -1.59, -0.91, 2.66]], "-1": [["N", 0.04, 2.06, -0.71], ["N", 1.8, -1.0, -0.71], ["N", 0.02, 0.01, 2.19], ["N", -1.79, -1.04, -0.73], ["Ga", -3.17, 0.05, 0.04], ["Ga", -1.53, 2.78, 0.02], ["Ga", -1.55, -2.77, 0.04], ["Ga", 1.65, -2.72, 0.02], ["Ga", 0.03, 1.87, -2.57], ["Ga", -1.55, -0.9, 2.64], ["Ga", 1.64, -0.91, -2.58], ["Ga", 1.61, 2.76, 0.01], ["Ga", 3.2, 0.02, 0.01], ["Ga", 0.03, 1.83, 2.62], ["Ga", 1.61, -0.89, 2.62], ["Ga", -1.58, -0.91, -2.64]], "-2": [["N", -1.76, -1.02, -0.73], ["N", 1.76, -1.02, -0.73], ["N", 0.0, 2.04, -0.73], ["N", -0.01, -0.01, 2.19], ["Ga", 1.57, 2.75, -0.02], ["Ga", 3.17, -0.02, -0.03], ["Ga", -1.57, 2.75, -0.02], ["Ga", 1.6, -2.74, -0.02], ["Ga", -3.17, -0.02, -0.02], ["Ga", -1.6, -2.74, -0.02], ["Ga", -0.01, 1.82, 2.6], ["Ga", 1.57, -0.92, 2.6], ["Ga", -0.01, 1.84, -2.59], ["Ga", 1.6, -0.93, -2.59], ["Ga", -1.58, -0.92, 2.6], ["Ga", -1.61, -0.93, -2.59]]}}}, "notes": {"on all the methods": ["Charges from +2 to −2 were calculated, in a supercell of 72 atoms whose images lie 9.6 Å apart. There, at one mean-value k-point, away from Γ, VASP relaxed 50 defect structures with PBEsol, and then, with r²SCAN, the best at each charge that the defect held. A relaxation stops, often at its first step in the second functional, once it is predicted to gain under 4 meV more in the first or 8 meV in the second (16 after its first step), and that gain is counted. One that runs out of steps may have up to 50 meV left. The size correction (after Kumagai and Oba) uses a static permittivity of 9.6 to 10.6 by axis. Of the structures in PBEsol, 24 began from random distortions, at charges of +1, 0, −1 and −2. Where PBEsol left other forms near the best there, the lowest few were relaxed in r²SCAN too. Last, two in PBEsol began from the best structure of a nearby charge. That stage found no clearly lower state that is counted.", "Only the nearest neighbours are listed, so longer bonds may be left out.", "Every value leaves out spin–orbit coupling, which in r²SCAN hardly changes the host's gap.", "The host was relaxed with its symmetry kept. On a coarser k-mesh that both codes took, VASP's gap with the supercell's PAW files differs from our DFT code's in HSE06 by −0.009 eV (−0.3%), and in DD-RSH-CAM by −0.003 eV (−0.1%).", "DD-RSH-CAM's share of exact exchange comes from the electronic permittivity in r²SCAN, and wasn't made self-consistent. Fitted to the screening in the random-phase approximation on r²SCAN's bands, its inverse range is 1.44 Å⁻¹.", "The search can still miss a lower structure. In 91 settled defects of a random sample, twelve further random starting structures at each charge that they held lowered the least energy at some Fermi level by over 0.1 eV in 11, in r²SCAN's first supercell. The median of those falls was 0.4 eV (17% of the gap), and the largest 1.9 eV. Counting unstable charges too, 27 of 424 states fell by over 0.1 eV. This record's values include no such further random structures.", "To scale any error here, 0.1 eV is 3.1% of this crystal's gap in HSE06. The tests and other runs of ours that the methods' notes cite mostly used earlier builds of the programs."], "on r²SCAN": ["Aligned by the mean electrostatic potential, HSE06's valence-band top lies 0.56 eV below r²SCAN's, and its conduction-band bottom 0.32 eV above r²SCAN's, whose gap is 2.33 eV with the supercell's settings. Unless it is said below, a deep level stays put while those edges move, so its depth changes by that edge's shift.", "With r²SCAN, VASP also relaxed the states that are stable or nearly so in a larger supercell, of 140 atoms whose images lie 12.2 Å apart, and corrected them likewise. That changed their energies by +0.15 eV at +1, +0.26 eV at 0, +0.14 eV at −1, +0.16 eV at −1 with the hole trapped and −0.21 eV at −2. The results include those changes, while the structures are the first cell's. Any other charge takes the change of the nearest one that was repeated without a trapped carrier. Counting from the valence-band top, the first cell alone gave (+1/0) at 0.53 eV; (0/−1) unsettled at 1.06 eV; (−1/−2) at 1.83 eV. Not all of that is settled. A still larger cell might move (+1/0) and (−1/−2) by up to as much again, either way.", "The level (0/−1) isn't settled, since if the localised hole comes out too deep, it comes out too near the valence band. The crossing (0/−2) doesn't depend on that, and lies 1.21 eV above the valence-band top. At the level (−1/−2) the hole is localised on a single N (one with 3 Ga and 1 Na neighbours). Its energy is taken from the orbital that it empties, in the distorted cell with that orbital filled, since r²SCAN would spread it out, and moves with the valence-band top from r²SCAN to HSE06. It isn't clear whether one of its orbitals shifts with a band edge from r²SCAN to HSE06, which leaves its donor level unsettled.", "At a charge of −2, it has 4 N at 2.16 to 2.19 Å, where Ga had 4 N at 1.95 Å. At a charge of 0, with two unpaired electrons and 61% of the atoms' spin on three N, it has 4 N at 2.20 Å, where Ga had 4 N at 1.95 Å. At a charge of +1, with three unpaired electrons and 71% of the atoms' spin on four N, it has 4 N at 2.20 to 2.24 Å, where Ga had 4 N at 1.95 Å. At a charge of −1 the defect has the localised hole. 49% of its orbital is on one N, with 23% in all on three more N nearby. The first N's 3 bonds to Ga, of 1.87 Å, lengthen by 0.05 Å, and its bond to Na, of 2.16 Å, lengthens by 0.04 Å.", "The following capture's numbers are only for information, and aren't settled, since the carrier is loosely trapped, and in an earlier test in GaN such a one's emission came out 0.8 eV too low, or 23% of its gap. At a charge of −1 the defect can capture an electron from the conduction-band bottom, which frees 1.75 eV. The atoms then move, by 1.2 amu^½ Å in mass-weighted distance, and give 0.52 eV to phonons, so the emission peaks at 1.22 eV. That relaxation includes its change of +0.08 eV from the first supercell to the larger one in r²SCAN, since that cell changed the two charges' energies unequally. Of the first supercell's 0.44 eV, 0.19 eV is the correction for the cell's size, mostly for the ions' polarisation beyond it. The motion and its forces are only those within the cell. By the forces that set off that motion, the phonons' mean energy is 58 meV, and so the Huang–Rhys factor is 9.0. That makes the band 0.41 eV wide at half its height in the cold, and 0.46 eV at 300 K. The two states' parabolas cross 0.72 eV up, which is the classical barrier to capture without light. Any error in HSE06's gap passes into these energies.", "These numbers aren't settled, and are only for information. With the Fermi level at the valence-band top, the formation energy came out at 4.43 eV at a charge of +1 and 5.07 eV at 0. Counted from the valence-band top, the runs put the level (+1/0) at 0.64 eV and the level (0/−1) at 0.95 eV.", "With the Fermi level at the valence-band top, the formation energy is 6.03 eV at a charge of +2. By these runs that charge is never stable, and in a larger cell the defect may not keep it.", "N₂ is taken as no richer than at 1000 K and 1 bar, and all else is at 0 K.", "In GaN, two holes that spread as far over their neighbours as this one still came out about 0.2 eV too deep, or 6% of its gap, in the larger supercell. HSE06 often makes so wide a gap too narrow, by a few tenths of an eV or, in the widest, by over 2 eV, so levels may lie further from one edge or both than is given, and one just inside the true gap may be missed. The edges' error also passes into the formation energies of charged states, and of those with a shallow or localised carrier.", "The chemical potentials rest on energies at 0 K in r²SCAN, by our DFT code, of the elements, the host and any competing phases, each relaxed within its symmetry and searched for lower magnetic states in small cells. Those phases were picked from lists of known and predicted crystals by earlier calculations and learned potentials' estimates, so one may have been missed. Unmeasured cells that seem to be only the host with a little of the guest weren't counted."], "on HSE06": ["Our DFT code then relaxed the perfect cell and six of the defect's structures in HSE06, on the same lattice. The perfect cell's atoms hardly moved. The valence-band top and the gap of 3.21 eV are HSE06's by our DFT code for the crystal's own cell, whose atoms were relaxed likewise, but on a k-mesh and with its symmetry kept. That hardly changed the gap.", "At each structure's end our DFT code searched for a lower electronic state, with the net spin free. The atoms were held in that search, so it can miss a state that is lower only once they have moved. For the states that count it found none more than 0.03 eV lower.", "With r²SCAN, VASP also relaxed the states that are stable or nearly so in a larger supercell, of 140 atoms whose images lie 12.2 Å apart, and corrected them likewise. That changed their energies by +0.15 eV at +1, +0.26 eV at 0, +0.16 eV at −1 and −0.21 eV at −2. HSE06 wasn't run in that cell, and its energies at those charges are given the same changes. A still larger cell might move a level by up to as much again, either way. Any other charge takes the change of the nearest one that was repeated without a trapped carrier. Where its own hole is spread and not trapped, that state takes the change of the one without it.", "As the Fermi level rises through the gap, the defect's charge goes from +1 to 0, then −1, then −2. (+1/0) lies 0.56 eV above the valence-band top and 2.65 eV below the conduction-band bottom. (0/−1) lies 0.84 eV above the valence-band top and 2.37 eV below the conduction-band bottom. (−1/−2) lies 1.17 eV above the valence-band top and 2.05 eV below the conduction-band bottom.", "Counting from the valence-band top, the study from r²SCAN's energies, in the same gap, has (+1/0) at 0.64 eV; (0/−1) unsettled at 0.96 eV; (−1/−2) at 1.47 eV. That study's energy at a charge of −1 isn't plain r²SCAN's, whose self-interaction tends to spread a carrier. The trapped hole's energy is taken from its orbital, as calculated in the same structure without that carrier. Not all of that study's levels are settled.", "At a charge of −2, it has 4 N at 2.16 to 2.20 Å, where Ga had 4 N at 1.95 Å. At a charge of −1, with one unpaired electron and 59% of the atoms' spin on one N, it has 4 N at 2.18 to 2.22 Å, where Ga had 4 N at 1.95 Å. At a charge of 0, with two unpaired electrons and 71% of the atoms' spin on three N, it has 4 N at 2.20 to 2.22 Å, where Ga had 4 N at 1.95 Å. At a charge of +1, with three unpaired electrons and 72% of the atoms' spin on four N, it has 4 N at 2.20 to 2.26 Å, where Ga had 4 N at 1.95 Å.", "The defect's own relaxation in HSE06 gained 0.08 eV at +2, 0.02 eV at +1, 0.05 eV at 0, 0.04 eV at −1 and 0.01 eV at −2. With self-interaction taken out, the study in r²SCAN traps a hole 1.47 eV from the valence-band top, at a charge of −1. Methods can differ by half an eV or more on such a carrier, even on one structure.", "At a charge of −1 the defect can capture an electron from the conduction-band bottom, which frees 2.05 eV. The atoms then move, by 1.3 amu^½ Å in mass-weighted distance, and give 0.55 eV to phonons, so the emission peaks at 1.49 eV. That relaxation includes its change of +0.08 eV from the first supercell to the larger one in r²SCAN, since that cell changed the two charges' energies unequally. Of the first supercell's 0.47 eV, 0.15 eV is the correction for the cell's size, mostly for the ions' polarisation beyond it. The motion and its forces are only those within the cell. By the forces that set off that motion, the phonons' mean energy is 58 meV, and so the Huang–Rhys factor is 9.5. That makes the band 0.42 eV wide at half its height in the cold, and 0.47 eV at 300 K. The two states' parabolas cross 1.0 eV up, which is the classical barrier to capture without light. Any error in HSE06's gap passes into these energies. Stiff modes rule the phonons' mean energy, so the Huang–Rhys factor is a lower bound. This hybrid's light, as it's calculated here, wasn't checked against measurement.", "HSE06 often makes so wide a gap too narrow, by a few tenths of an eV or, in the widest, by over 2 eV, so levels may lie further from one edge or both than is given, and one just inside the true gap may be missed.", "The search can miss holes that are trapped on separate anions, and the hybrid was given a further start for them only where its notes say so, on one choice of atoms. So a state with several holes may lie lower than any here, by some tenths of an eV or more, which would move or add levels on the valence band's side."], "on DD-RSH-CAM": ["Our DFT code then relaxed the perfect cell and six of the defect's structures in DD-RSH-CAM, on the same lattice. The perfect cell's atoms hardly moved. The valence-band top and the gap of 3.63 eV are DD-RSH-CAM's by our DFT code for the crystal's own cell, whose atoms were relaxed likewise, but on a k-mesh and with its symmetry kept. That hardly changed the gap. DD-RSH-CAM's share of exact exchange falls from 100% at short range to 18% at long range, which is the inverse of the crystal's electronic permittivity, and is half way between at 0.3 Å.", "At each structure's end our DFT code searched for a lower electronic state, with the net spin free. The atoms were held in that search, so it can miss a state that is lower only once they have moved. For the states that count it found none more than 0.03 eV lower.", "With r²SCAN, VASP also relaxed the states that are stable or nearly so in a larger supercell, of 140 atoms whose images lie 12.2 Å apart, and corrected them likewise. That changed their energies by +0.15 eV at +1, +0.26 eV at 0, +0.16 eV at −1 and −0.21 eV at −2. DD-RSH-CAM wasn't run in that cell, and its energies at those charges are given the same changes. A still larger cell might move a level by up to as much again, either way. Any other charge takes the change of the nearest one that was repeated without a trapped carrier. Where its own hole is spread and not trapped, that state takes the change of the one without it.", "As the Fermi level rises through the gap, the defect's charge goes from +1 to 0, then −1, then −2. (+1/0) lies 1.02 eV above the valence-band top and 2.62 eV below the conduction-band bottom. (0/−1) lies 1.31 eV above the valence-band top and 2.33 eV below the conduction-band bottom. (−1/−2) lies 1.64 eV above the valence-band top and 2.00 eV below the conduction-band bottom.", "Counting from the valence-band top, the study from r²SCAN's energies, in HSE06's gap of 3.2 eV, has (+1/0) at 0.64 eV; (0/−1) unsettled at 0.96 eV; (−1/−2) at 1.47 eV. That puts (+1/0) 2.57 eV and (−1/−2) 1.75 eV below HSE06's conduction-band bottom. That study's energy at a charge of −1 isn't plain r²SCAN's, whose self-interaction tends to spread a carrier. The trapped hole's energy is taken from its orbital, as calculated in the same structure without that carrier. Not all of that study's levels are settled.", "At a charge of −2, it has 4 N at 2.16 to 2.20 Å, where Ga had 4 N at 1.95 Å. At a charge of −1, with one unpaired electron and 69% of the atoms' spin on one N, it has 4 N at 2.17 to 2.23 Å, where Ga had 4 N at 1.95 Å. At a charge of 0, with two unpaired electrons and 69% of the atoms' spin on two N, it has 4 N at 2.18 to 2.23 Å, where Ga had 4 N at 1.95 Å. At a charge of +1, with three unpaired electrons and 77% of the atoms' spin on four N, it has 4 N at 2.20 to 2.26 Å, where Ga had 4 N at 1.95 Å.", "At a charge of +2 it can rearrange, but the best such structure that was found misses being stable by 0.75 eV where it comes nearest: it has 4 N at 2.10 to 2.28 Å, where Ga had 4 N at 1.95 Å, and lies 0.5 Å off the site, and 2 N atoms have moved 1.1 to 1.2 Å off their sites, and two N have formed a bond of 1.23 Å.", "The defect's own relaxation in DD-RSH-CAM gained 0.12 eV at +2, 0.04 eV at +1, 0.13 eV at 0, 0.08 eV at −1 and 0.00 eV at −2. With self-interaction taken out, the study in r²SCAN traps a hole 1.47 eV from the valence-band top, at a charge of −1. Methods can differ by half an eV or more on such a carrier, even on one structure.", "At a charge of −1 the defect can capture an electron from the conduction-band bottom, which frees 2.00 eV. The atoms then move, by 1.7 amu^½ Å in mass-weighted distance, and give 0.69 eV to phonons, so the emission peaks at 1.30 eV. That relaxation includes its change of +0.08 eV from the first supercell to the larger one in r²SCAN, since that cell changed the two charges' energies unequally. Of the first supercell's 0.61 eV, 0.16 eV is the correction for the cell's size, mostly for the ions' polarisation beyond it. The motion and its forces are only those within the cell. By the forces that set off that motion, the phonons' mean energy is 57 meV, and so the Huang–Rhys factor is 12. That makes the band 0.47 eV wide at half its height in the cold, and 0.52 eV at 300 K. The two states' parabolas cross 0.61 eV up, which is the classical barrier to capture without light. Any error in DD-RSH-CAM's gap passes into these energies. Stiff modes rule the phonons' mean energy, so the Huang–Rhys factor is a lower bound. This hybrid's light, as it's calculated here, wasn't checked against measurement.", "The search can miss holes that are trapped on separate anions, and the hybrid was given a further start for them only where its notes say so, on one choice of atoms. So a state with several holes may lie lower than any here, by some tenths of an eV or more, which would move or add levels on the valence band's side."]}, "run_times": ["HSE06 single point, with a search for lower states, in our DFT code, 2 runs (72 atoms): 10 to 16 s each on one H200.", "HSE06 relaxation, with a search for lower states, in our DFT code, 7 runs (72 atoms): 13 to 49 s each on one H200.", "HSE06 band edges of the host in our DFT code (4 atoms): 6 s on 16 vCPUs (AMD EPYC).", "HSE06 relaxation of the host's own cell in our DFT code (4 atoms): 14 s on 8 vCPUs (Intel Xeon).", "HSE06 band edges of the host in our DFT code (4 atoms): 13 s on 8 vCPUs (AMD EPYC).", "DD-RSH-CAM single point, with a search for lower states, in our DFT code, 2 runs (72 atoms): 11 to 29 s each on one H200.", "DD-RSH-CAM relaxation, with a search for lower states, in our DFT code, 7 runs (72 atoms): 16 to 49 s each on one H200.", "DD-RSH-CAM band edges of the host in our DFT code (4 atoms): 7 s on 16 vCPUs (AMD EPYC).", "DD-RSH-CAM relaxation of the host's own cell in our DFT code (4 atoms): 15 s on 8 vCPUs (AMD EPYC).", "DD-RSH-CAM band edges of the host in our DFT code (4 atoms): 21 s on 8 vCPUs (Intel Xeon).", "HSE06 single point of a reference in our DFT code, 2 runs (1 to 4 atoms): 16 to 38 s each on 8 vCPUs (AMD EPYC).", "r²SCAN single point, with a search for lower states, in our DFT code, 5 runs (72 atoms): 54 to 247 s each on 8 vCPUs (AMD EPYC, Intel Xeon).", "r²SCAN single point of a reference in our DFT code, 2 runs (1 to 4 atoms): 2 to 4 s each on 8 vCPUs (AMD EPYC)."]}